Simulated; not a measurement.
{"title": "HF replacing H on (*O)₃SiH, with H₂O as the proton's relay, on α-cristobalite SiO₂(101) with 4.9 Si–H per nm²", "sort": "exchange of an end group", "process": "chemical etching, by neutral molecules or atoms in a vacuum, with no ions, light or solvent", "equation": "(*O)₃SiH + HF(g) + H₂O(g) → (*O)₃SiF + H₂(g) + H₂O(g)", "notation": "A star marks an atom that is bound to the rest of the solid, a dot a dangling bond, and (g) one molecule or atom in the gas.", "surface": "α-cristobalite SiO₂(101) with 4.9 Si–H per nm².", "molecules": ["HF, hydrogen fluoride", "H₂O, water"], "series": [{"series": "A molecule breaks one of a surface atom's bonds (the etchant: HF; the surface: α-cristobalite SiO₂(101) with 4.9 Si–H per nm²; the site: 1; the bond: to H; the atom's end groups: H; the atom's bonds to the solid: 3)", "what_changes": "the proton's relay", "here": "H₂O"}, {"series": "A molecule breaks one of a surface atom's bonds (the etchant: HF; the proton's relay: H₂O; the atom's end groups: H; the atom's bonds to the solid: 3; the kind of bond: an end group's)", "what_changes": "the surface and its site", "here": "α-cristobalite SiO₂(101) with 4.9 Si–H per nm²; site 1; (*O)₃SiH; bond to H"}], "method": {"slab": "The slab was cut from the bulk crystal, with two sheets of tetrahedra. Its lowest layers are held at the bulk's places, and their cut bonds are capped with H. Its top was annealed with the learned potential PET-MAD-S 1.6, and r²SCAN+rVV10 then chose among several forms. For this record DFT relaxed all but the 40 held atoms of the slab's 104 (Si₃₂H₁₆O₅₆), in a periodic cell of 12.86 by 12.86 Å at 99° (1.63 nm²) that is 25 Å high. The cell's sides and the held atoms' places were set beforehand, with our DFT code, another plane-wave PAW code.", "dft": "Plane-wave PAW DFT in VASP 6.6.1, with a cutoff of 500 eV, the Γ point alone, Gaussian smearing of 0.01 eV and a dipole correction. Each gas is one molecule in a box, at the same cutoff. The PAW datasets are VASP's F_GW_new, H_GW, O_GW_new and Si, whose projectors are applied in real space on slabs. Structures were converged on r²SCAN+rVV10's own forces, to 0.03 eV/Å unless a doubt says otherwise, by our optimiser, in which a learned potential only chooses the next point. Each energy is then a single point from a fresh start, with its total moment held at a whole number. Where a closed shell on a slab had orbitals that polarise easily, or a narrow gap, a start with opposed moments was tried too, and a triplet if that won, if the gap was narrow or, in r²SCAN+rVV10, if one atom had filled and empty levels close together. A molecule with a small gap was tried at other total moments. Other methods began from r²SCAN+rVV10's moments, and on a slab kept an open shell's total. The lowest state is given, and that search can miss a lower one. The values in HSE06-D3(BJ), rev-vdW-DF2 and RPBE are such single points on r²SCAN+rVV10's structures, and not those methods' own minima or saddles. RPBE has no dispersion term, so can put a state that dispersion binds, as it does a large adsorbed molecule, far too high. Short launches in RPBE start each run, seed its spins, and print the charges of r²SCAN+rVV10's orbitals, which they then hold still. Their energies and forces, of which VASP can warn, aren't used. HSE06's exact exchange is on VASP's coarser grid (PRECFOCK = Fast), which by an estimate puts about 1% of such cases off by 0.02 to 0.05 eV, or over 10% of a small value.", "search": "Paths were searched with the potential PET-MAD (PET-MAD-S 1.6, learned from r²SCAN without spin), with D3(BJ) added. From 1 choice of reacting atoms it relaxed 179 poses with the bonds half made, tried to climb from 26 of them to saddles, and drove the bonds from 16 other starts, and found 42 paths, repeats included. 8 of the lowest paths were then tried in DFT. The record gives one that runs downhill from the gas if there is one, and otherwise the lowest, preferring those without side reactions. Each saddle has a negative curvature in DFT, and was followed down on both sides. A lower path, or another reaction altogether, may exist. Any barrier between the gas and the path's start wasn't searched for in DFT. Beside those counts, a second search from 40 new starts, with another learned potential, offered DFT two further paths. The path that is given came from it. The lowest product was also sought by a second search, from new starts. Adsorbed forms were then sought again, by 236 relaxations on PET-MAD, this time also keeping those in which a proton passes to a base. DFT relaxed none of the new forms.", "clusters": "A value “on a cluster” is the slab's in HSE06-D3(BJ), plus the named method's less HSE06-D3(BJ)'s on H7FO4Si, which is cut from each structure around the reacting atoms, with H on its 3 cut bonds. A gas is its own cluster. Those runs are PySCF's, all-electron and scalar-relativistic (X2C), with density fitting and no counterpoise correction. The functionals are in x2c-TZVPPall with added diffuse functions, and the VV10 and rVV10 terms are evaluated on densities that were converged without them. CCSD(T) is on restricted Hartree–Fock orbitals in x2c-TZVPPall, with a frozen core, and without the empty natural orbitals that MP2 and HSE06 hardly fill. MP2 adds those orbitals and the step to x2c-QZVPPall with diffuse functions, without extrapolating. Whatever the cluster leaves out, such as most of a molecule's binding by dispersion, stays the hybrid's. As a test of the cut, the change from r²SCAN+rVV10 to HSE06-D3(BJ) in the barrier differs by 0.07 eV between cluster and slab, or 6% of that value. In six steps of deposition, ωB97M-V's values on a cluster lay a mean 0.07 eV (6%) from its values on the whole slab in our DFT code, mostly binding more, and 0.19 eV (25%) for one adsorption.", "zero_point_terms": "They are harmonic, from the vibrations of 10 atoms at and around the reacting bonds, with all the others held. DFT's are from central differences of 0.03 Å, which soften the turning of an X–H, so that a free H₂'s or HF's reads up to about 200i cm⁻¹. "}, "known_errors": ["Where 17 saddles from the same search were set against experiments, mostly for small molecules on silicon and metals, r²SCAN+rVV10's energy from the gas was off by 0.38 eV on average (70% of their mean size), and too low in 16. Against seven measured activation energies of eliminations from silanes, halodisilanes and germanes in the gas, r²SCAN+rVV10 with zero-point terms was off by 0.18 eV on average (8%), and missed our mark on the changes between like reactions (0.28 eV off, or about 100% of their mean size). On those molecules ωB97M-V (7%) and CCSD(T) (5%) met our marks. The highest step of one atom's removal didn't predict the measured activation energies of eight whole etches of Si and SiO₂, and missed our mark. Three of those, all by halogens or their atoms, had a stage for which no path to a stable product was found, and the other five were off by 0.8 eV on average (about 80%). These checks, and any counts of repeated searches, are from calculations in our DFT code, another code. The quickest 26 of 28 steps that were searched afresh in both codes had the same sort of outcome, though in one a search found only a part of the path. Their r²SCAN+rVV10 barriers and other energies differed by a mean 0.018 eV (under 2%), and by at most 0.05 eV but for two reaction energies (0.13 and 0.28 eV), whose searches probably found different products. The other 2 weren't compared.", "In a random 44 steps with a whole barrier, a harder search from another seed moved that by a mean 0.04 eV (3%), and lowered no highest saddle by over 0.05 eV, but in two it found only a barrier 0.3 or 0.5 eV (5 or 48%) higher. Of eight with a partial or stray path, it lowered one by 1.05 eV (75% of those barriers' mean). Of 11 with no barrier, it gave a saddle in one. ", "Energies are electronic ones, extrapolated to no smearing, with no zero-point, thermal or entropy terms and no spin–orbit coupling. They hold for this slab and coverage, and the slab's size wasn't varied for this case.", "A lower adsorbed form may still lie nearby. "], "reacting_bonds": {"mechanism_searched": "The reacting Si atom gains F, and the H atom from which it parts gains H. The proton goes by way of H₂O, which takes it and gives up one of its own.", "site_and_mechanism": "by a relay", "bonds_to_form": ["Si81–F105", "O107–H106", "H101–H108"], "bonds_to_break": ["F105–H106", "O107–H108", "Si81–H101"]}, "outcome": "One saddle was found on the path.", "values": [{"quantity": "barrier", "definition": "The energy of the saddle less that of the adsorbed complex. The path itself starts 0.12 eV above the latter, and no barrier between those two was calculated.", "eV": {"r²SCAN+rVV10": 1.17, "CCSD(T) on a cluster": 1.5, "HSE06-D3(BJ)": 1.33, "rev-vdW-DF2": 1.19, "RPBE": 1.35, "ωB97M-V on a cluster": 1.37}, "agreement": "The slab's 3 methods with dispersion span 0.16 eV, or 14% of r²SCAN+rVV10's value.", "zero_point_term_to_add_eV": {"r²SCAN+rVV10": -0.06}}, {"quantity": "saddle's energy from the gas", "definition": "The energy of the saddle less that of the reactants apart. It's negative where the saddle lies below the gas's level.", "eV": {"r²SCAN+rVV10": 0.33, "CCSD(T) on a cluster": 0.83, "HSE06-D3(BJ)": 0.57, "rev-vdW-DF2": 0.44, "RPBE": 1.1, "ωB97M-V on a cluster": 0.66}, "agreement": "The slab's 3 methods with dispersion agree on the sign, and span 0.24 eV, or 73% of r²SCAN+rVV10's value. RPBE, without dispersion, has the same sign as r²SCAN+rVV10.", "zero_point_term_to_add_eV": {"r²SCAN+rVV10": 0.11}}, {"quantity": "reverse barrier", "definition": "The energy of the saddle less that of the path's end.", "eV": {"r²SCAN+rVV10": 2.06, "CCSD(T) on a cluster": 2.5, "HSE06-D3(BJ)": 2.14, "rev-vdW-DF2": 2.03, "RPBE": 2.34, "ωB97M-V on a cluster": 2.3}, "agreement": "The slab's 3 methods with dispersion span 0.11 eV, or 5% of r²SCAN+rVV10's value.", "zero_point_term_to_add_eV": {"r²SCAN+rVV10": 0.17}}, {"quantity": "adsorption energy", "definition": "The energy of the adsorbed complex less that of the reactants apart. It's negative where the gas binds, before it reacts. Only places near the reacting sites were searched.", "eV": {"r²SCAN+rVV10": -0.84, "CCSD(T) on a cluster": -0.67, "HSE06-D3(BJ)": -0.76, "rev-vdW-DF2": -0.76, "RPBE": -0.25, "ωB97M-V on a cluster": -0.72}, "agreement": "The slab's 3 methods with dispersion agree on the sign, and span 0.08 eV, or 10% of r²SCAN+rVV10's value. RPBE, without dispersion, has the same sign as r²SCAN+rVV10.", "zero_point_term_to_add_eV": {"r²SCAN+rVV10": 0.17}}, {"quantity": "reaction energy", "definition": "The energy of the products apart less that of the reactants apart. It's negative where the step releases energy. The surface after was relaxed from this path's end, and may not be in its lowest form.", "eV": {"r²SCAN+rVV10": -1.5, "CCSD(T) on a cluster": -1.44, "HSE06-D3(BJ)": -1.32, "rev-vdW-DF2": -1.37, "RPBE": -1.24, "ωB97M-V on a cluster": -1.41}, "agreement": "The slab's 3 methods with dispersion agree on the sign, and span 0.18 eV, or 12% of r²SCAN+rVV10's value. RPBE, without dispersion, has the same sign as r²SCAN+rVV10.", "zero_point_term_to_add_eV": {"r²SCAN+rVV10": -0.14}}, {"quantity": "reaction energy before anything leaves", "definition": "The energy of the path's end less that of the reactants apart.", "eV": {"r²SCAN+rVV10": -1.73, "CCSD(T) on a cluster": -1.67, "HSE06-D3(BJ)": -1.57, "rev-vdW-DF2": -1.59, "RPBE": -1.23, "ωB97M-V on a cluster": -1.65}, "agreement": "The slab's 3 methods with dispersion agree on the sign, and span 0.16 eV, or 9% of r²SCAN+rVV10's value. RPBE, without dispersion, has the same sign as r²SCAN+rVV10.", "zero_point_term_to_add_eV": {"r²SCAN+rVV10": -0.05}}, {"quantity": "desorption energy of what leaves", "definition": "The energy of the products apart less that of the path's end. It includes the surface's relaxation afterwards, and no barrier to it was searched for.", "eV": {"r²SCAN+rVV10": 0.23, "CCSD(T) on a cluster": 0.23, "HSE06-D3(BJ)": 0.25, "rev-vdW-DF2": 0.22, "RPBE": 0.0, "ωB97M-V on a cluster": 0.24}, "agreement": "The slab's 3 methods with dispersion agree on the sign, and span 0.03 eV, or 13% of r²SCAN+rVV10's value.", "zero_point_term_to_add_eV": {"r²SCAN+rVV10": -0.08}}], "rate_constants": {"about": "log₁₀ of rates in s⁻¹ over one saddle at one site, by harmonic transition-state theory. Each takes its method's energies, and r²SCAN+rVV10's quantum vibrations of the atoms that the zero-point terms cover, with those under 50 cm⁻¹ raised to that. The spread is that of the methods with dispersion. It isn't the whole error, since tunnelling, other paths, anharmonic motion and the other atoms' entropy are left out. None is given where a barrier is too low for the theory, or from a molecule that the method binds by under 3kT. They haven't been checked against measurements, and aren't rates of growth or etching.", "tables": [{"of": "From the adsorbed complex over the saddle. The molecule can desorb instead, so this doesn't rank gases by how readily they react.", "rates": [{"celsius": 25, "log10_per_second": {"r²SCAN+rVV10": -7.4, "CCSD(T) on a cluster": -13.0, "HSE06-D3(BJ)": -10.1, "rev-vdW-DF2": -7.8, "RPBE": null, "ωB97M-V on a cluster": -10.8}, "spread_in_decades": 5.6}, {"celsius": 250, "log10_per_second": {"r²SCAN+rVV10": 0.4, "CCSD(T) on a cluster": -2.8, "HSE06-D3(BJ)": -1.1, "rev-vdW-DF2": 0.2, "RPBE": null, "ωB97M-V on a cluster": -1.5}, "spread_in_decades": 3.2}, {"celsius": 600, "log10_per_second": {"r²SCAN+rVV10": 4.5, "CCSD(T) on a cluster": 2.6, "HSE06-D3(BJ)": 3.6, "rev-vdW-DF2": 4.4, "RPBE": null, "ωB97M-V on a cluster": 3.3}, "spread_in_decades": 1.9}]}, {"of": "Backwards from the path's end over the saddle. The molecule can desorb instead, so this doesn't rank gases by how readily they react.", "rates": [{"celsius": 25, "log10_per_second": {"r²SCAN+rVV10": -28.1, "CCSD(T) on a cluster": -35.5, "HSE06-D3(BJ)": -29.6, "rev-vdW-DF2": -27.6, "RPBE": null, "ωB97M-V on a cluster": -32.3}, "spread_in_decades": 7.9}, {"celsius": 250, "log10_per_second": {"r²SCAN+rVV10": -13.0, "CCSD(T) on a cluster": -17.2, "HSE06-D3(BJ)": -13.8, "rev-vdW-DF2": -12.7, "RPBE": null, "ωB97M-V on a cluster": -15.4}, "spread_in_decades": 4.5}]}]}, "notes": ["A separate search over sites and conformers found no product of this equation alone that lies more than 0.05 eV below this path's."], "states": {"about": "All of these are r²SCAN+rVV10's, unless a key names another method. An atom's number is its place in the cell, and a bonded neighbour is any atom within about 1.3 times the sum of the covalent radii, which at a saddle can be a mere contact. Energies count from the surface before the step, with any arriving gas far away. An imaginary wavenumber is from DFT's curvature along a direction that the optimiser's model gave, so its size is roughly a lower limit. Stiff vibrations are the harmonic ones above 1300 cm⁻¹, of the atoms around the reacting bonds alone. A slab's gap and edges are those of the whole thin slab at its k-points, surface states and underside included, so they aren't the material's own. Where a molecule has no bound empty level, its LUMO is a state of its box. The dipole is the whole cell's, and is positive where its positive end is on top. Bader's charges are from VASP's smooth valence density, in basins that critic2 found, and in tests lay up to 0.23 e from those of our DFT code (about 6% of Si's, and 10% of H's). Bader's charges are left out where their basins were doubtful, and on a slab with covalent bonds between like atoms, where their signs can mislead. Hirshfeld's are on another scale, and are usually several times smaller. ", "in_order": [{"state": "the surface before the step", "is": "a minimum", "lengths_Å": {"Si81–H101": 1.47}, "stiff_vibrations_per_cm": [2306], "bonded_neighbours_Å": {"Si81": "H101 1.47, O85 1.62, O78 1.62, O57 1.63", "H101": "Si81 1.47"}, "bader_charges_e": {"Si81": 3.11, "H101": -0.65}, "hirshfeld_charges_e": {"Si81": 0.53, "H101": -0.07}, "gap_eV": {"r²SCAN+rVV10": 7.39, "HSE06-D3(BJ)": 8.44}, "band_edges_from_the_vacuum_eV": {"r²SCAN+rVV10": {"highest_filled": -8.13, "lowest_empty": -0.74}, "HSE06-D3(BJ)": {"highest_filled": -8.95, "lowest_empty": -0.51}}, "dipole_e_Å": 0.07}, {"state": "the first arriving gas", "is": "a molecule of HF", "lengths_Å": {"F105–H106": 0.92}, "stiff_vibrations_per_cm": [4055], "bonded_neighbours_Å": {"F105": "H106 0.92", "H106": "F105 0.92"}, "bader_charges_e": {"F105": -0.77, "H106": 0.77}, "hirshfeld_charges_e": {"F105": -0.22, "H106": 0.22}, "homo_lumo_gap_eV": {"r²SCAN+rVV10": 9.72, "HSE06-D3(BJ)": 10.73}}, {"state": "the second arriving gas", "is": "a molecule of H₂O", "lengths_Å": {"O107–H108": 0.96}, "stiff_vibrations_per_cm": [1629, 3778, 3882], "bonded_neighbours_Å": {"O107": "H108 0.96, H109 0.96", "H108": "O107 0.96"}, "bader_charges_e": {"O107": -1.25, "H108": 0.62}, "hirshfeld_charges_e": {"O107": -0.31, "H108": 0.15}, "homo_lumo_gap_eV": {"r²SCAN+rVV10": 7.19, "HSE06-D3(BJ)": 7.95}}, {"state": "the adsorbed complex", "is": "a minimum off the path, the lowest that was found with the gas whole, which may lie at another site", "energy_eV": -0.84, "lengths_Å": {"O107–H106": 1.62, "F105–H106": 0.96, "O107–H108": 0.97, "H108–O85": 2.1, "H109–O87": 2.17}, "stiff_vibrations_per_cm": [1625, 2336, 3309, 3667, 3741], "bonded_neighbours_Å": {"O85": "Si61 1.62, Si81 1.63", "O87": "Si63 1.62, Si83 1.63", "F105": "H106 0.96", "H106": "F105 0.96", "O107": "H109 0.97, H108 0.97", "H108": "O107 0.97", "H109": "O107 0.97"}, "bader_charges_e": {"O85": -1.62, "O87": -1.63, "F105": -0.83, "H106": 0.78, "O107": -1.25, "H108": 0.64, "H109": 0.63, "sum over the atoms from the gas": -0.03}, "hirshfeld_charges_e": {"O85": -0.29, "O87": -0.29, "F105": -0.25, "H106": 0.12, "O107": -0.22, "H108": 0.13, "H109": 0.14}, "gap_eV": {"r²SCAN+rVV10": 7.36, "HSE06-D3(BJ)": 8.51}, "dipole_e_Å": -0.38}, {"state": "the path's start", "is": "a minimum", "energy_eV": -0.73, "lengths_Å": {"Si81–F105": 3.85, "O107–H106": 1.59, "H101–H108": 2.16, "F105–H106": 0.96, "O107–H108": 0.96, "Si81–H101": 1.47}}, {"state": "the saddle", "is": "a saddle", "energy_eV": 0.33, "lengths_Å": {"Si81–F105": 1.74, "O107–H106": 1.02, "H101–H108": 1.1, "F105–H106": 1.54, "O107–H108": 1.14, "Si81–H101": 1.62}, "angles_deg": {"H106–F105–Si81": 109, "H101–Si81–F105": 82, "F105–H106–O107": 141, "H108–O107–H106": 90, "O107–H108–H101": 161, "Si81–H101–H108": 117}, "imaginary_wavenumber_per_cm": 426, "stiff_vibrations_per_cm": [1318, 1536, 1584, 1631, 1949, 2984, 3532], "bonded_neighbours_Å": {"Si81": "H101 1.62, O85 1.64, O78 1.64, O57 1.69, F105 1.74", "H101": "Si81 1.62", "F105": "Si81 1.74", "H106": "O107 1.02", "O107": "H109 0.98, H106 1.02, H108 1.14", "H108": "O107 1.14"}, "bader_charges_e": {"Si81": 3.19, "H101": -0.58, "F105": -0.84, "H106": 0.73, "O107": -1.27, "H108": 0.54}, "hirshfeld_charges_e": {"Si81": 0.51, "H101": -0.08, "F105": -0.2, "H106": 0.16, "O107": -0.11, "H108": 0.11}, "gap_eV": {"r²SCAN+rVV10": 6.47, "HSE06-D3(BJ)": 7.21}, "dipole_e_Å": 0.3}, {"state": "the path's end", "is": "a minimum", "energy_eV": -1.73, "lengths_Å": {"Si81–F105": 1.59, "O107–H106": 0.96, "H101–H108": 0.75, "F105–H106": 1.99, "O107–H108": 2.88, "Si81–H101": 4.69}, "stiff_vibrations_per_cm": [1638, 3748, 3859, 4344], "bonded_neighbours_Å": {"Si81": "F105 1.59, O78 1.60, O85 1.60, O57 1.61", "H101": "H108 0.75", "F105": "Si81 1.59", "H106": "O107 0.96", "O107": "H109 0.96, H106 0.96", "H108": "H101 0.75"}, "bader_charges_e": {"Si81": 3.26, "H101": -0.01, "F105": -0.84, "H106": 0.65, "O107": -1.27, "H108": 0.01}, "hirshfeld_charges_e": {"Si81": 0.61, "H101": -0.01, "F105": -0.16, "H106": 0.12, "O107": -0.29, "H108": -0.01}, "gap_eV": {"r²SCAN+rVV10": 6.63, "HSE06-D3(BJ)": 7.8}, "dipole_e_Å": 0.08}, {"state": "the surface after the step", "is": "a minimum", "lengths_Å": {"Si81–F105": 1.58}, "bonded_neighbours_Å": {"Si81": "F105 1.58, O85 1.61, O78 1.61, O57 1.61", "F105": "Si81 1.58"}, "bader_charges_e": {"Si81": 3.26, "F105": -0.84}, "hirshfeld_charges_e": {"Si81": 0.6, "F105": -0.19}, "gap_eV": {"r²SCAN+rVV10": 7.35, "HSE06-D3(BJ)": 8.49}, "band_edges_from_the_vacuum_eV": {"r²SCAN+rVV10": {"highest_filled": -8.3, "lowest_empty": -0.94}, "HSE06-D3(BJ)": {"highest_filled": -9.13, "lowest_empty": -0.63}}, "dipole_e_Å": -0.09}, {"state": "the first leaving gas", "is": "a molecule of H₂", "lengths_Å": {"H101–H108": 0.74}, "stiff_vibrations_per_cm": [4377], "bonded_neighbours_Å": {"H101": "H108 0.74", "H108": "H101 0.74"}, "bader_charges_e": {"H101": 0.03, "H108": -0.03}, "hirshfeld_charges_e": {"H101": 0.0, "H108": 0.0}, "homo_lumo_gap_eV": {"r²SCAN+rVV10": 10.86, "HSE06-D3(BJ)": 11.46}}, {"state": "the second leaving gas", "is": "a molecule of H₂O", "lengths_Å": {"O107–H106": 0.96}, "stiff_vibrations_per_cm": [1634, 3779, 3883], "bonded_neighbours_Å": {"H106": "O107 0.96", "O107": "H106 0.96, H109 0.96"}, "bader_charges_e": {"H106": 0.62, "O107": -1.23}, "hirshfeld_charges_e": {"H106": 0.15, "O107": -0.31}, "homo_lumo_gap_eV": {"r²SCAN+rVV10": 7.2, "HSE06-D3(BJ)": 7.96}}]}, "structures": {"about": "Positions in Å of the reacting groups and the atoms that hold them, with the vacuum along +z. The minima and saddles are r²SCAN+rVV10's. The slab is periodic in its plane, so two bonded atoms may be printed a cell apart.", "the path's start": "O57 5.30 11.01 11.73; O78 3.82 13.05 12.42; Si81 5.16 12.22 12.80; O85 6.45 13.18 12.82; H101 4.98 11.69 14.17; F105 5.62 15.51 14.75; H106 4.89 14.97 15.05; O107 3.68 14.06 15.53; H108 3.80 13.14 15.25; H109 2.87 14.35 15.09", "the saddle": "O57 5.40 11.24 11.64; O78 3.73 12.94 12.47; Si81 5.13 12.25 12.98; O85 6.48 13.17 12.86; H101 4.92 10.85 13.75; F105 4.88 12.88 14.59; H106 3.78 12.06 15.29; O107 3.39 11.13 15.31; H108 4.11 10.81 14.49; H109 2.51 11.16 14.88", "the path's end": "O57 5.34 11.05 11.72; O78 3.86 13.11 12.38; Si81 5.18 12.27 12.75; O85 6.48 13.21 12.83; H101 3.05 9.10 15.48; F105 4.97 11.69 14.22; H106 3.37 12.24 15.27; O107 2.50 12.60 15.48; H108 2.66 9.72 15.63; H109 2.63 13.09 16.29"}, "run_times": ["search for the step's paths with the learned potential PET-MAD and D3(BJ) (109 atoms): 1,899 s on 16 vCPUs (AMD EPYC).", "starts for a second search with the learned potential PET-MAD and D3(BJ) (109 atoms): 501 s on 8 vCPUs (AMD EPYC).", "searches for saddles and their ends with a learned potential, and not DFT (109 atoms): 35 s on one shared H100.", "single points on a second search's paths with the learned potential PET-MAD and D3(BJ) (109 atoms): 92 s on 4 vCPUs (AMD EPYC).", "search for the lowest product with the learned potential PET-MAD and D3(BJ), 2 runs (106 to 109 atoms): 126 to 223 s each on 16 vCPUs (AMD EPYC, Intel Xeon).", "first guesses at the step's saddles with the learned potential PET-MAD and D3(BJ) (106 atoms): 203 s on 16 vCPUs (AMD EPYC).", "relaxations with a learned potential, and not DFT (104 atoms): 19 s on one shared H100.", "checks of the proposed structures with the learned potential PET-MAD and D3(BJ) (106 atoms): 20 s on 8 vCPUs (AMD EPYC).", "search for adsorbed complexes with the learned potential PET-MAD and D3(BJ), 2 runs (109 atoms): 558 to 768 s each on 16 vCPUs (AMD EPYC, Intel Xeon).", "single points of a molecule or a capped cluster in HSE06-D3(BJ), ωB97M-V, r²SCAN+rVV10, in a triple-zeta basis, in PySCF, 9 runs (2 to 13 atoms): 7 to 76 s each on 8 vCPUs (AMD EPYC, Intel Xeon).", "CCSD(T) of a molecule or a capped cluster in a triple-zeta basis, with MP2 in a quadruple-zeta one, in PySCF, 9 runs (2 to 13 atoms): 6 to 170 s each on 8 vCPUs (AMD EPYC, Intel Xeon)."]}